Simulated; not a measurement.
{"formula": "Ca2CrSbO6", "space_group": "P2_1/m", "property": "magnetic ground state among collinear orders", "method": {"name": "r²SCAN+U (U = 1 eV on Cr)", "program": "dft", "known_error": "On oxides and halides with a U in our tests, it told rightly whether a magnet has a net moment or is an antiferromagnet in 158 of 184, missed measured ordered moments by 0.3 μB on average, and gave an order to 10 of 11 that really have none. Its competing phases and elements may have used any of our builds. Put on one zero, their energies agreed within 0.13 meV per atom in nine of ten, but about one magnetic run in fifty ended in another state."}, "notes": ["The moments are spins alone, and a site's is that within a sphere whose radius is about 0.4 of its atom's shortest bond.", "The values with spin–orbit coupling rest on a further run, with no atom moved and the spins started along c. All the others leave it out.", "In our tests on oxides, the gap in r²SCAN with a U missed measured ones by 0.5 eV on average, and was about as often too wide as too narrow."], "caution": "Some of these results are doubtful; see the notes after them.", "values": {"magnetic_order": "antiferromagnetic", "kind_of_order_is_decided_in_this_method": true, "net_moment_μB_per_formula_unit": 0.0, "site_moments_μB": {"Cr": [2.42, -2.42]}, "with_spin_orbit": {"sizes_of_spin_moments_μB": {"Cr": 2.42}}, "without_it_on_the_same_k_points": {"sizes_of_spin_moments_μB": {"Cr": 2.42}}, "list_of_orders": [{"order": "the ground state's order (spins opposed in all of the Cr–Cr pairs at 3.87 Å, none at 5.39 Å and none at 5.53 Å)", "energy_meV_per_magnetic_atom": -13.4}, {"order": "spins opposed in all of the Cr–Cr pairs at 3.87 Å, none at 5.39 Å and all at 5.53 Å", "energy_meV_per_magnetic_atom": -12.3}, {"order": "spins opposed in all of the Cr–Cr pairs at 3.87 Å, all at 5.39 Å and none at 5.53 Å", "energy_meV_per_magnetic_atom": -12.2}, {"order": "spins opposed in all of the Cr–Cr pairs at 3.87 Å, all at 5.39 Å and all at 5.53 Å", "energy_meV_per_magnetic_atom": -11.0}, {"order": "parallel spins", "energy_meV_per_magnetic_atom": 0}]}, "measured": ["Measured on Ca2CrSbO6 (P21/c): saturation moment per atom 0.236 μB (powder, 5 K, magnetometry).", "Measured on Ca2CrSbO6 (P21/c): saturation moment per atom 0.235 μB (polycrystal, 2 K, magnetization)."], "structure": {"cell": {"a": 5.385, "b": 7.739, "c": 5.526, "beta": 90.03}, "sites": [["Ca", "2e", 0.0153, 0.25, 0.4357], ["Ca", "2e", 0.4952, 0.25, 0.9597], ["Cr", "2a", 0, 0, 0], ["Sb", "2d", 0.5, 0, 0.5], ["O", "2e", 0.5943, 0.25, 0.5274], ["O", "2e", 0.9174, 0.25, 0.0253], ["O", "4f", 0.2061, 0.0463, 0.6991], ["O", "4f", 0.3029, 0.0469, 0.2083]], "relaxed_in": "r²SCAN+U (U = 1 eV on Cr)", "starting_structure": "a calculated one from the Materials Project"}, "ground_state": {"method": "r²SCAN+U", "program": "dft", "energy_above_hull_meV_per_atom": 29}, "notes_on_the_results": {"notes": ["By their coarse meshes of k-points, the list's energies can be several meV off.", "The crystal lies 29 meV per atom above another structure of this formula, one from OQMD in space group P2_1/c.", "Spins are opposed in all of the Cr–Cr pairs at 3.87 Å and in none at 5.39 Å. The spins form alternating (010) layers, 3.9 Å apart. The pairs that O bridges at over 140° are Cr–O–Cr at 3.87 Å (153°), all opposed.", "This is the lowest state found from 13 collinear starts. The list's distances and energies, per Cr, are from rougher runs with fewer k-points, on the structure relaxed from parallel spins. With the two compared states relaxed and with the full k-points, this state lies 14.6 meV per Cr below parallel spins. The list leaves out further states, from −6.0 up."]}}